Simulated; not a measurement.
{"material": "A free film of polar orthorhombic (Pca2₁) Hf0.5Zr0.5O2 with (100) faces, 6 layers of cations thick, at +3% biaxial strain, bare", "series": ["A free film of polar orthorhombic (Pca2₁) Hf0.5Zr0.5O2 with (100) faces, 6 layers of cations thick, bare. What changes is the strain.", "A free film of a compound in the phase polar orthorhombic (Pca2₁) with (100) faces, 6 layers of cations thick, at +3% biaxial strain, bare. What changes is the compound.", "A free film of Hf0.5Zr0.5O2 with faces that come from the fluorite cube's {100}, 6 layers of cations thick, at +3% biaxial strain, bare. What changes is the phase and its face."], "method": "Plane-wave PAW DFT in VASP 6.6.1, with static nuclei and a 600 eV cutoff, on a neutral periodic film of Zr6Hf6O24 with 14 Å of vacuum and a dipole correction. It was cut from the crystal's r²SCAN+rVV10 structure (indexed on a cell of 5.248, 5.039 and 5.061 Å at 90.0°, 90.2° and 90.0°), with a face of 5.190 × 5.213 Å at 90.0°. Hf and Zr fill alternate planes, which cross the film. Energies are on a 2×2 k-mesh that is shifted off Γ. Levels are on a 2×2 one with Γ, which can miss a band's edge, and so are HSE06's energies, as differences from r²SCAN+rVV10's. One-shot HSE06 is HSE06's energy and levels on r²SCAN+rVV10's orbitals, without self-consistency. There is no vibrational energy, substrate or electrode. The learned potential PET-MAD, with an electrostatic term of ours, relaxed 390 arrangements of a face on 1 cut between the layers of cations, with the inside held, and then 48 whole films. It also relaxed 17 starts made from the forms that like films take at another thickness or strain, in a smaller cell or in a like compound, or from its own with Hf and Zr exchanged. This film comes from such a start. With steps from PET-MAD, r²SCAN+rVV10 relaxed 6 structures, and this is the lowest that keeps the phase. The others ended +0.22, -1.00, -1.23, -1.56 and -1.56 eV from it. One that only DFT keeps may have little or no barrier against leaving its phase. No larger cell was searched, and no other phase unless this film or a like one fell into it. Every atom was free, with no symmetry. The other functionals' values are single points on that structure and on its crystal's. By our own marks, a film keeps its phase if at most a twentieth of its middle layers' bonds break, as few are new, and as vectors they lie within 0.35 Å of the crystal's on average. A bond that moves by over 1.2 Å counts as broken.", "known_errors": ["r²SCAN+rVV10's bare surface energies, as means over Wulff shapes, against 17 measured on oxides, nearly all by calorimetry on powders: 28% off on average (our mark is 25%), and 7 are too large in size; the changes between them are 79% off (mark 50%), and 37 of 49 go the right way. This missed our marks. The measurements disagree too: monoclinic ZrO2 has 3.45 J/m² by its heat of solution (Radha et al., 2009), and 1.93 by that of adsorbing water (Drazin and Castro, 2015).", "r²SCAN+rVV10's shifts of the outer atoms, against 18 from diffraction on TiO2, Al2O3, MgO and ZnO: 64% off on average (our mark is 40%), and 12 are too large in size; 16 of 18 have the right sign. This missed our marks.", "The crystals' ionisation energies in HSE06, one-shot or self-consistent, against 9 from photoemission on oxides and GaN: 7% off on average (our mark is 10%), and 3 are too large in size; the changes between them are 71% off (mark 50%), and 24 of 27 go the right way. This missed our marks.", "A search with twice the effort, from another seed, found a lower form, by over 0.02 J/m², in 0 of 40 bare films that keep their phase. The largest gain was 0.00 J/m², or 0% of their mean surface energy.", "The records give the forms so found, but a film with no such start may have missed as much.", "In PBEsol, Quantum ESPRESSO's energies for each area differ from VASP's by 1.1% on average, in 82 of our bare films.", "On average over the 306 of our bare Hf0.5Zr0.5O2 films that had both, one-shot HSE06 differs from self-consistent HSE06 by 0.2% in the energy for each area, +0.05 eV (+0.6%) in the ionisation energy and +0.13 eV (+2.4%) in the gap."], "doubts": ["Some of these results are doubtful; see the notes after them."], "thickness_at_the_crystal's_density_nm": 1.54, "r²SCAN+rVV10_phase": "Of the 42 bonds that its middle has as cut, it has broken 0, and it has made 0 new. As vectors they lie 0.14 Å from the crystal's. The coordination there is 6.5. So it keeps its phase. It is only metastable, as another film that was found lies 1.56 eV a cell (130 meV per cation) lower in r²SCAN+rVV10, at the same lattice. Of the 42 bonds that that one's middle has as cut, it has broken 3, and it has made 3 new. As vectors they lie 0.58 Å from the crystal's. The coordination there is 6.6. So it has left its phase, as it was cut. Of the compound's crystals that we calculated, each turned and strained to fit, the nearest to its middle is monoclinic (P2₁/c), with the atoms a root-mean-square 0.13 Å off, and the next is non-polar orthorhombic (Pbcn), at 0.34 Å.", "energies": {"about": "The film's energy over that of its crystal under the same strain, for the area of its two faces, so it's their mean.", "surface_energy_J_per_m2": {"r²SCAN+rVV10": 2.004, "r²SCAN": 1.734, "PBEsol": 1.622, "LDA": 1.868, "one-shot HSE06": 1.542, "HSE06": 1.538, "spread_as_percent_of_the_main_value": 23}, "the_compound's_usual_phase": "monoclinic (P2₁/c)", "the_film's_energy_over_that_phase's_crystal_meV_per_cation": {"r²SCAN+rVV10": 686.5, "r²SCAN": 614.2, "PBEsol": 597.3, "LDA": 695.6, "one-shot HSE06": 587.5, "HSE06": 586.5}, "its_own_crystal's_part_of_that_meV_per_cation": {"r²SCAN+rVV10": 122.6, "r²SCAN": 126.1, "PBEsol": 141.0, "LDA": 169.9, "one-shot HSE06": 153.6, "HSE06": 153.5}}, "r²SCAN+rVV10_stress": {"about": "The film's stress beyond its crystal's, as the mean of its two faces. It's positive where a face would shrink, and x is along the cell's first axis.", "surface_stress_N_per_m": {"xx": -2.97, "yy": -3.54, "xy": -0.89}, "the_crystal's_own_GPa": {"xx": 13.1, "yy": 13.47, "xy": 0.01}}, "r²SCAN+rVV10_polarisation": {"the_crystal's_bound_charge_by_formal_charges": "0.05 e on each face of the cell (3 μC/cm²), positive on the top", "cations'_mean_shift_against_the_anions_along_x_y_and_the_normal_A": {"in_the_crystal": [0.0, -0.27, 0.017], "in_the_film's_middle": [0.014, -0.217, 0.012]}, "about_that_shift": "The film's is the crystal's, plus the mean change in each middle cation's offset from the centre of the 8 anions that are its nearest in the unstrained crystal.", "that_shift_in_the_middle_along_the_crystal's_as_percent_of_it": 80}, "levels_eV": {"the_top's_vacuum_over_the_bottom's": {"r²SCAN+rVV10": -0.43, "r²SCAN": -0.43, "PBEsol": -0.43, "LDA": -0.43, "HSE06": -0.43}, "about_the_edges": "Against the vacuum beside each face. The film's own edges are its last filled and first empty levels, wherever in the film they lie. The crystal's edges are those of the bulk, placed by the mean potential at the middle layers' cations, so they leave out surface states and confinement.", "the_film's_own_edges": {"r²SCAN+rVV10": {"top": {"ionisation_energy": 6.92, "electron_affinity": 3.05}, "bottom": {"ionisation_energy": 7.35, "electron_affinity": 3.48}, "gap": 3.87}, "one-shot HSE06": {"top": {"ionisation_energy": 7.69, "electron_affinity": 2.63}, "bottom": {"ionisation_energy": 8.12, "electron_affinity": 3.05}, "gap": 5.07}, "HSE06": {"top": {"ionisation_energy": 7.63, "electron_affinity": 2.72}, "bottom": {"ionisation_energy": 8.06, "electron_affinity": 3.15}, "gap": 4.91}}, "the_crystal's_edges": {"r²SCAN+rVV10": {"top": {"ionisation_energy": 7.26, "electron_affinity": 3.1}, "bottom": {"ionisation_energy": 7.69, "electron_affinity": 3.53}, "gap": 4.16}, "one-shot HSE06": {"top": {"ionisation_energy": 8.01, "electron_affinity": 2.62}, "bottom": {"ionisation_energy": 8.43, "electron_affinity": 3.05}, "gap": 5.39}, "HSE06": {"top": {"ionisation_energy": 8.0, "electron_affinity": 2.71}, "bottom": {"ionisation_energy": 8.43, "electron_affinity": 3.14}, "gap": 5.29}}}, "r²SCAN+rVV10_structure": {"about": "Coordinations are Hoppe's effective ones, with their weighted bond lengths. An anion's charge is Bader's, with its hydrogens'. A face's anions are those down to 1.2 Å under its outer layer of cations.", "space_group_within_0.05_A": "P1", "its_cut_leaves_two_like_faces": false, "the_crystal": {"coordination": 6.8, "bond_A": 2.166, "bader_charge_e": 2.68, "anions": ["4 O on 3 cations at 2.13 Å, -1.33 e", "4 O on 4 cations at 2.21 Å, -1.35 e"]}, "layers_of_cations_from_the_top": {"coordination": [5.0, 6.6, 6.6, 6.4, 6.0, 4.8], "bond_A": [2.062, 2.148, 2.162, 2.151, 2.113, 2.048], "bader_charge_e": [2.57, 2.67, 2.68, 2.68, 2.66, 2.59]}, "spacings_between_them_A": [2.587, 2.59, 2.59, 2.581, 2.726], "their_changes_from_the_crystal's_percent": [0.6, 0.7, 0.7, 0.4, 6.0], "each_face's_anions_and_any_foreign_ones_inside": {"top": ["2 O on 2 cations at 1.98 Å, -1.22 e", "1 O on 3 cations at 2.16 Å, -1.36 e"], "bottom": ["2 O on 2 cations at 2.03 Å, -1.28 e", "2 O on 3 cations at 2.09 Å, -1.32 e"]}, "cell_A": [[5.19, 0.0, 0.0], [0.0, 5.213, 0.0], [0.0, 0.0, 29.1]], "fractional_positions": {"O": "0.4093 0.1186 0.7596; 0.2359 0.6320 0.7494; 0.8716 0.0823 0.7039; 0.4970 0.5154 0.6781; 0.4084 0.0153 0.6709; 0.9963 0.5026 0.6590; 0.0305 0.0441 0.6066; 0.5330 0.4618 0.5916; 0.5134 0.9652 0.5822; 0.0556 0.5512 0.5680; 0.9399 0.0541 0.5167; 0.4574 0.4663 0.5047; 0.4668 0.9691 0.4923; 0.9289 0.5498 0.4796; 0.0329 0.0386 0.4268; 0.5134 0.4663 0.4177; 0.5119 0.9651 0.4001; 0.0446 0.5235 0.3922; 0.0167 0.9538 0.3383; 0.5517 0.4055 0.3319; 0.0978 0.3761 0.3007; 0.5873 0.8620 0.3002; 0.1132 0.8491 0.2445; 0.6250 0.3360 0.2404", "Zr": "0.5540 0.8318 0.7285; 0.2631 0.7173 0.6243; 0.7306 0.7134 0.5382; 0.2503 0.7150 0.4497; 0.7349 0.7069 0.3637; 0.3803 0.5777 0.2693", "Hf": "0.2020 0.3148 0.7136; 0.7302 0.2262 0.6401; 0.2554 0.2138 0.5481; 0.7300 0.2149 0.4585; 0.2498 0.2263 0.3671; 0.8744 0.0903 0.2742"}}, "notes_on_the_results": {"doubts": ["Any faces with which it leaves its phase are passed over, so its faces needn't be those that it has at other thicknesses.", "No barrier towards the lower film was calculated, so this one may only rest on a shoulder on the way there."]}, "run_times": ["a crystal's r²SCAN+rVV10 relaxation in VASP, with steps from PET-MAD, 6 runs (12 to 24 atoms): 246 to 776 s each on 16 vCPUs (AMD EPYC, Intel Xeon).", "a search of the faces with the learned potential PET-MAD, 2 runs (36 atoms): 256 to 338 s each on 16 vCPUs (AMD EPYC).", "a film's r²SCAN+rVV10 relaxation in VASP, with steps from PET-MAD, 9 runs (36 atoms): 496 to 2,253 s each on 16 vCPUs (AMD EPYC, Intel Xeon).", "relaxations with the learned potential PET-MAD, 2 runs (36 atoms): 51 to 60 s each on 8 vCPUs (AMD EPYC, Intel Xeon).", "a film's single points in VASP, in r²SCAN+rVV10, r²SCAN, PBEsol and the LDA, with Bader's charges by critic2 (36 atoms): 614 s on 16 vCPUs (AMD EPYC).", "a film's one-shot HSE06 single point in VASP, after one in r²SCAN+rVV10 (36 atoms): 429 s on 16 vCPUs (AMD EPYC).", "a film's HSE06 single point in VASP, after one in r²SCAN+rVV10 (36 atoms): 1,621 s on 32 vCPUs (Intel Xeon).", "a crystal's single points in VASP, in r²SCAN+rVV10, r²SCAN, PBEsol and the LDA, with Bader's charges by critic2, 2 runs (12 atoms): 170 to 196 s each on 8 vCPUs (AMD EPYC).", "a crystal's one-shot HSE06 single point in VASP, after one in r²SCAN+rVV10, 4 runs (12 atoms): 120 to 210 s each on 8 vCPUs (AMD EPYC, Intel Xeon).", "a crystal's HSE06 single point in VASP, after one in r²SCAN+rVV10, 2 runs (12 atoms): 836 to 1,440 s each on 16 vCPUs (AMD EPYC).", "a crystal's single points in VASP, in r²SCAN+rVV10, r²SCAN, PBEsol and the LDA, with Bader's charges by critic2, 2 runs (12 atoms): 169 to 322 s each on 16 vCPUs (AMD EPYC).", "a crystal's HSE06 single point in VASP, after one in r²SCAN+rVV10, 2 runs (12 atoms): 929 to 1,161 s each on 32 vCPUs (AMD EPYC)."]}